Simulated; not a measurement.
{"formula": "SrTa2O6", "space_group": "Pnma", "property": "relaxed structure and ground state", "method": {"name": "r²SCAN", "program": "dft", "spin_orbit_shift_from": {"band gap": "r²SCAN+SOC", "formation energy": "r²SCAN+SOC"}, "in_general": "The crystal is relaxed with density functional theory in a plane-wave PAW code, using r²SCAN, a meta-GGA functional, with spin. DFT starts from a learned potential's guess (PET-MAD or PET-OMat) where that lies near the starting structure, and from the starting structure too where the guess goes far. A few collinear magnetic orders are tried wherever a moment survives, and the relaxation keeps the starting symmetry unless such an order lowers it. All this is at 0 K, for perfectly ordered crystals, without zero-point energy, spin–orbit coupling, a Hubbard U or long-range dispersion forces."}, "structure": {"cell": {"a": 11.044, "b": 7.638, "c": 5.625}, "sites": [["Sr", "4c", 0.0394, 0.25, 0.0378], ["Ta", "8d", 0.1426, 0.5043, 0.5354], ["O", "4c", 0.1461, 0.25, 0.4695], ["O", "4c", 0.3702, 0.25, 0.1384], ["O", "8d", 0.0242, 0.5337, 0.2819], ["O", "8d", 0.2134, 0.0489, 0.859]], "relaxed_in": "r²SCAN", "starting_structure": "a measured one from the Crystallography Open Database", "before_relaxation": {"space_group": "Pnma", "cell": {"a": 11.013, "b": 7.632, "c": 5.621}, "sites": [["Sr", "4c", 0.0387, 0.25, 0.0377], ["Ta", "8d", 0.1426, 0.5042, 0.5362], ["O", "4c", 0.143, 0.25, 0.469], ["O", "4c", 0.371, 0.25, 0.141], ["O", "8d", 0.025, 0.533, 0.28], ["O", "8d", 0.215, 0.049, 0.859]]}}, "values": {"volume_Å3_per_atom": 13.18, "density_g_per_cm3": 7.64, "formation_energy_eV_per_atom": -3.296, "cohesive_energy_eV_per_atom": 7.16, "band_gap_eV": 3.83, "least_direct_gap_eV": 3.83, "formation_energy_with_spin_orbit_eV_per_atom": -3.292, "band_gap_with_spin_orbit_eV": 3.8, "magnetic_order": "none"}, "measured": ["Measured at an unlisted temperature: a = 11.013 Å, b = 7.632 Å and c = 5.621 Å (Zhurnal Neorganicheskoi Khimii 38, 1071, 1993; COD 1534928). The relaxed volume is 0.4% larger. In the measured cell, the relaxed fractional coordinates put every atom within 0.04 Å of its measured place."], "notes_on_the_results": {"notes": ["Relaxed SrTa₂O₆: space group Pnma, 36 atoms in the primitive cell, 13.18 Å³ per atom, 7.64 g/cm³", "Neighbours: Sr has 8 O at 2.54 to 2.70 Å [1 more O at 3.41 Å]. Ta has 6 O at 1.91 to 2.13 Å [TaO₆ octahedron, uneven bonds, angles 78 to 100°]. O1 has 2 Ta at 1.98 Å (158° apart) and 1 Sr at 2.70 Å. O2 has 2 Ta at 1.97 Å (145° apart) and 1 Sr at 2.61 Å. O3 has 2 Ta at 1.95 and 2.13 Å (102° apart) and 2 Sr at 2.54 and 2.57 Å. O4 has 2 Ta at 1.91 and 2.02 Å (139° apart) and 1 Sr at 2.66 Å. The shortest Ta–Ta distance is 3.17 Å, Sr–Ta 3.59 Å and Sr–Sr 3.94 Å.", "Formation energy: −3.296 eV per atom, from fcc Sr (space group Fm-3m, ferromagnetic in r²SCAN, unlike the real metal; the moments lower it by about 8 meV per atom), bcc Ta (space group Im-3m) and O₂ molecules.", "Magnetism: no moments survive from a start with parallel spins.", "Band gap (r²SCAN): 3.83 eV, direct, at Γ.", "Band gap in r²SCAN, with spin–orbit coupling: 3.80 eV, against 3.83 eV without it. With it the gap is direct, or nearly so.", "In r²SCAN the coupling raises the formation energy by 0.004 eV per atom, to −3.292."]}, "run_times": {"this_calculation": ["The learned potential PET-MAD, first guess at the structure, which DFT may not use (36 atoms): 10 s on 4 vCPUs (AMD EPYC).", "r²SCAN single point, 2 runs (36 atoms): 14 s (24 k-points, spin-polarised) and 14 s (90 k-points) on 16 vCPUs (AMD EPYC).", "r²SCAN single point (36 atoms, 18 k-points): 17 s on 4 vCPUs (AMD EPYC).", "r²SCAN relaxation (36 atoms, 24 k-points, 6 steps): 14 s on 16 vCPUs (AMD EPYC).", "r²SCAN single point with band energies (36 atoms, 24 k-points, bands at 58 k-points): 22 s on 16 vCPUs (AMD EPYC).", "r²SCAN single point with band energies (36 atoms, 24 k-points, bands at 4 k-points): 21 s on 4 vCPUs (AMD EPYC).", "r²SCAN+SOC single point with band energies (36 atoms, 18 k-points, bands at 12 k-points): 21 s on 16 vCPUs (AMD EPYC).", "Together these used 26 vCPU-minutes."]}}